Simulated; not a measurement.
{"formula": "LaTi2Ni2", "space_group": "I4/mmm", "property": "Bader charges", "method": {"name": "r²SCAN, with Bader's analysis of the density", "program": "our DFT code", "known_error": "In our tests on over 100 crystals, our DFT code's and VASP's mean charges of an element differed by 0.01 e in the median, and by about 0.3 e at most, in perchlorates, where our DFT code's match a calculation with all the electrons."}, "notes": ["A Bader charge is not an oxidation state: in a salt it's usually smaller, and in an alloy it also counts how the atoms share the space.", "Our own script averages the atoms' charges, and gives any maximum of the density on a bond between two like atoms of a non-metal or metalloid to those atoms.", "Electrons between the atoms, as in an electride, count as an atom's unless the density has a maximum there."], "structure": {"cell": {"a": 4.27, "c": 10.006}, "sites": [["La", "2a", 0, 0, 0], ["Ti", "4d", 0, 0.5, 0.25], ["Ni", "4e", 0, 0, 0.3754]], "relaxed_in": "r²SCAN", "starting_structure": "a calculated one from the Alexandria database"}, "values": {"mean_charges_e": {"La": 1.2, "Ti": 1.06, "Ni": -1.66}, "mean_basin_volumes_Å3": {"La": 22.7, "Ti": 12.4, "Ni": 21.8}}, "ground_state": {"method": "r²SCAN", "program": "our DFT code", "energy_above_hull_meV_per_atom": 109, "magnetic_order": "none"}, "run_times": {"this_property": ["Our DFT code, r²SCAN single point with Bader charges (5 atoms, 972 k-points): 14 s on 4 vCPUs (AMD EPYC)."]}}